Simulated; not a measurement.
{"formula": "NaLiSi2O5·2H2O", "space_group": "C2/c", "property": "Seebeck coefficient against doping and temperature", "of": {"carriers": "electrons"}, "method": {"name": "Boltzmann equation at a constant relaxation time, on r²SCAN's bands with spin–orbit coupling", "program": "The DFT code and BoltzTraP2 26.3.1", "known_error": "In our only tests with gaps over 1 eV in r²SCAN, on three oxides and TiCoSb, whose gaps reach 2.2 eV, it fell short of all 14 measured coefficients, typically by a third."}, "notes": ["BoltzTraP2 interpolated the bands from 136 k-points that symmetry leaves distinct, and misses further points near the edges by about 1 meV.", "Each mass is that of one parabolic band with as many electrons and the same conductivity or Seebeck coefficient.", "The values without an axis are for grains of all orientations side by side. In so low a symmetry the axes are the conductivity's principal ones, which are found anew at each doping and temperature.", "While one sign of carrier conducts, the coefficient depends on how the relaxation time changes with energy, and not on its length. The second set of values has scattering in proportion to the density of states, which in doped crystals missed measurements by more, nearly always falling short, and sometimes had the wrong sign.", "The highest power factor is sought among the dopings of 10¹⁷ to 10²¹ per cm³ that give the coefficient the carriers' own sign, and leave the Fermi level within 0.5 eV of the gap.", "Doping only moves the Fermi level in the static crystal's bands, which is crude at 10²¹ per cm³. Phonon drag and polarons are left out, and whether the crystal can be so doped or so heated isn't calculated.", "The remaining notes are on the crystal's structure and ground state.", "The gap in r²SCAN is typically 20 to 30% too narrow, by our tests."], "caution": "Some of these results are doubtful; see the notes after them.", "structure": {"cell": {"a": 14.35, "b": 8.283, "c": 5.031, "beta": 97.24}, "sites": [["Na", "4e", 0, 0.6416, 0.25], ["Li", "4e", 0, 0.0079, 0.25], ["H", "8f", 0.0847, 0.3051, 0.2692], ["H", "8f", 0.1566, 0.3967, 0.4733], ["Si", "8f", 0.1862, 0.0977, 0.0606], ["O", "4c", 0.25, 0.25, 0], ["O", "8f", 0.0761, 0.1299, 0.0131], ["O", "8f", 0.0905, 0.3916, 0.4021], ["O", "8f", 0.2199, 0.0498, 0.3754]], "relaxed_in": "r²SCAN", "starting_structure": "a measured one from the Crystallography Open Database"}, "values": {"net_doping_per_cm3": [1e+18, 1e+19, 1e+20, 1e+21], "seebeck_coefficient_microvolt_per_K": {"300 K": [-409, -218, -71, null], "600 K": [-499, -303, -128, null], "900 K": [-553, -356, -171, null]}, "seebeck_coefficient_with_scattering_by_density_of_states_microvolt_per_K": {"300 K": [-360, -175, -46, null], "600 K": [-451, -257, -92, null], "900 K": [-504, -307, -129, null]}, "seebeck_coefficient_by_axis_microvolt_per_K": {"best conducting": {"300 K": [-409, -218, -71, null], "600 K": [-499, -304, -128, null], "900 K": [-554, -357, -173, null]}, "second": {"300 K": [-409, -218, -71, null], "600 K": [-500, -304, -129, null], "900 K": [-553, -356, -171, null]}, "third": {"300 K": [-409, -218, -70, null], "600 K": [-498, -303, -127, null], "900 K": [-551, -354, -169, null]}}, "conductivity_over_relaxation_time_1e18_per_ohm_m_s": {"300 K": [0.054, 0.53, 5.2, null], "600 K": [0.052, 0.52, 5.1, null], "900 K": [0.051, 0.51, 5.0, null]}, "conductivity_over_relaxation_time_by_axis_1e18_per_ohm_m_s": {"best conducting": {"300 K": [0.056, 0.55, 5.4, null], "600 K": [0.054, 0.54, 5.3, null], "900 K": [0.053, 0.53, 5.2, null]}, "second": {"300 K": [0.056, 0.55, 5.4, null], "600 K": [0.054, 0.54, 5.3, null], "900 K": [0.053, 0.53, 5.2, null]}, "third": {"300 K": [0.05, 0.5, 4.8, null], "600 K": [0.048, 0.48, 4.7, null], "900 K": [0.047, 0.47, 4.6, null]}}, "fermi_level_above_the_conduction_band_bottom_eV": {"300 K": [-0.06, 0.01, 0.14, null], "600 K": [-0.17, -0.04, 0.13, null], "900 K": [-0.3, -0.12, 0.1, null]}, "conductivity_mass_in_electron_masses": {"300 K": [0.53, 0.53, 0.54, null], "600 K": [0.54, 0.54, 0.55, null], "900 K": [0.55, 0.55, 0.56, null]}, "seebeck_mass_in_electron_masses": {"300 K": [0.52, 0.52, 0.52, null], "600 K": [0.52, 0.52, 0.53, null], "900 K": [0.53, 0.53, 0.53, null]}, "highest_power_factor_over_relaxation_time_1e10_W_per_m_K2_s": {"300 K": 3.0, "600 K": 8.4, "900 K": 15}, "doping_at_that_power_factor_per_cm3": {"300 K": 3e+19, "600 K": 1e+20, "900 K": 2e+20}, "seebeck_coefficient_at_that_power_factor_microvolt_per_K": {"300 K": -129, "600 K": -130, "900 K": -132}, "gap_of_these_bands_eV": 5.73}, "ground_state": {"method": "r²SCAN", "program": "dft", "energy_above_hull_meV_per_atom": 0, "magnetic_order": "none"}, "notes_on_the_results": {"notes": ["The bands have a gap of 5.73 eV, against a gap of 5.73 eV without spin–orbit coupling.", "Within 0.3 eV of their bottom, the conduction bands have minima at Γ (one valley).", "A null Seebeck coefficient at one doping is where the Fermi level would lie over 0.5 eV beyond the gap, which wasn't calculated."]}, "run_times": {"this_property": ["r²SCAN+SOC single point with band energies, 3 runs (30 atoms, 36 k-points): from 17 s (bands at 18 k-points) to 41 s (bands at 96 k-points) on 16 vCPUs (AMD EPYC), summing to 83 s.", "BoltzTraP2, band interpolation and Boltzmann transport (30 atoms, 15 bands, 136 irreducible k-points): 5 s on 4 vCPUs (Intel Xeon).", "BoltzTraP2, band interpolation and search for valleys (30 atoms, 15 bands, 136 irreducible k-points): 3 s on 4 vCPUs (AMD EPYC).", "Together these used 23 vCPU-minutes."]}}